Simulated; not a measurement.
{"formula": "GaAlAs2", "space_group": "P-4m2", "property": "a dopant's or impurity's charge states, levels and formation energy", "of": {"defect": "Cl on As's site"}, "series": ["Guests on As's site in GaAlAs2 (P-4m2)", "Cl on As's site in different crystals"], "results": {"r²SCAN": {"method": {"name": "r²SCAN supercell at one k-point, searched from several starting structures in PBEsol, corrected for its size, and set against HSE06's band edges, with the energies of the states that are stable or nearly so from a larger supercell of 96 atoms at four k-points", "program": "VASP 6.6.1 for the supercells and the alignment of the band edges, and our DFT code for the host's permittivities, gap in HSE06 and competing phases, with our own scripts for the search, the relaxations and the size correction", "known_error": "As it's run here, against 16 measured levels of s and p elements on a site (12 in Si or Ge), this method was 0.09 eV off on average, or 7% of the gap (34% at worst), where guessing mid-gap is 31% off. That passed our mark. It gave no value for 2 more. The tests of the method as it's run here weren't blind: the calculation, and our rules for which values count, were refined after results on those cases had been seen, though nothing was fitted to them. Formation energies were checked only for 8 interstitial 3d metals in Si, and were 0.43 eV (16%) from measured ones on average, and mostly too low.", "formation_energies": "They are VASP's, all lowered by 0.05 eV, which is our DFT code's difference from it on single points at a charge of +2, each with its own elements. That is because VASP's PAW files here are lighter."}, "values": {"host_band_gap_in_HSE06_eV": 1.85, "stable_charges": [2, 0, -1], "further_charges_may_be_stable": true, "transition_levels": [{"charges": "+2/0", "above_valence_band_eV": 1.24, "below_conduction_band_eV": 0.61}, {"charges": "0/-1", "above_valence_band_eV": 1.83, "below_conduction_band_eV": 0.01}], "formation_energy_with_fermi_level_at_valence_band_top_eV": {"+2": 0.34, "0": 2.81, "-1": 4.64, "-2": 6.68}, "formation_energy_with_fermi_level_in_mid_gap_eV": 2.19, "growth_for_these_energies": {"favours_the_defect": "most", "chemical_potentials_from_elements_at_0_K_eV": {"Cl": -2.26, "As": -0.9}, "in_equilibrium_with": ["elemental Ga", "solid GaAs from the Materials Project", "solid AlAs from the Materials Project", "solid AlCl₃ from the Materials Project"]}, "unpaired_electrons": {"+2": 0, "0": 0, "-1": 1}}, "bader_charges": {"method": "Bader's partition of r²SCAN's density in our DFT code, on VASP's structures and spins, in units of e. They are usually much smaller than formal charges.", "by_the_cell's_charge": {"+2": {"guest": -0.88, "atom_that_it_replaces": -1.45, "nearest_neighbours": [{"element": "Al", "count": 2, "mean_charge": 2.15, "in_the_perfect_crystal": 2.11}]}, "0": {"guest": -0.94, "atom_that_it_replaces": -1.45, "nearest_neighbours": [{"element": "Al", "count": 2, "mean_charge": 2.15, "in_the_perfect_crystal": 2.11}]}, "−1": {"guest": -0.95, "atom_that_it_replaces": -1.45, "nearest_neighbours": [{"element": "Al", "count": 2, "mean_charge": 2.15, "in_the_perfect_crystal": 2.11}]}}}, "second_code": {"method": "Our DFT code repeated the stable states in r²SCAN as single points on VASP's structures and spins, with its own PAW files and its own energies of the elements. It then searched each for a lower electronic state, with the spin free and the atoms held. The structures, the band edges, any change in a larger supercell and any hydrogen-like estimate are taken from the first calculation, so those aren't checked.", "levels_above_valence_band": {"(+2/0)": {"VASP_eV": 1.24, "dft_eV": 1.25, "difference_as_percent_of_the_gap": 0.8}, "(0/−1)": {"VASP_eV": 1.83, "dft_eV": 1.84, "difference_as_percent_of_the_gap": 0.4}}, "formation_energy_from_the_elements_in_mid_gap": {"VASP_eV": 0.88, "dft_eV": 0.83, "difference_as_percent": -5.9}, "search_by_charge": {"+2": "It found no state more than 0.05 eV lower.", "0": "It found no state more than 0.05 eV lower.", "−1": "It found no state more than 0.05 eV lower."}}, "g0w0": {"method": "Our DFT code ran G₀W₀ from r²SCAN, without spin–orbit coupling, on the host's own cell, with a k-mesh of 4×4×3, and on the defect's closed shells, with the supercell's 48 sites and one k-point. A closed shell's quasiparticle gives the level with the atoms held, and our own code corrects that for the cell's size, taking its charge as a point. VASP's energy of the relaxation that follows is added where an electron leaves, and subtracted where one arrives. A level that takes several electrons at once is the mean of its steps. These levels weren't converged in the cell's size or checked against measurements, and a d or f level can depend strongly on the functional from which G₀W₀ starts.", "host's_gap_eV": 2.04, "levels": {"(+2/0)": {"r²SCAN's_level_as_percent_of_HSE06's_gap": 67, "G₀W₀'s_level_above_its_valence_band_eV": 1.33, "as_percent_of_its_gap": 65, "steps": [{"from_charge": 2, "to_charge": 1, "G₀W₀'s_level_with_the_atoms_held_eV": 1.59, "r²SCAN's_relaxation_energy_eV": 0.21, "change_in_a_larger_supercell_eV": 0.04}, {"from_charge": 0, "to_charge": 1, "G₀W₀'s_level_with_the_atoms_held_eV": 0.02, "r²SCAN's_relaxation_energy_eV": 1.12, "change_in_a_larger_supercell_eV": 0.09}]}, "(0/−1)": {"r²SCAN's_level_as_percent_of_HSE06's_gap": 99, "G₀W₀'s_level_above_its_valence_band_eV": 2.0, "as_percent_of_its_gap": 98, "steps": [{"from_charge": 0, "to_charge": -1, "G₀W₀'s_level_with_the_atoms_held_eV": 2.35, "r²SCAN's_relaxation_energy_eV": 0.18, "change_in_a_larger_supercell_eV": -0.18}]}}}}, "HSE06": {"method": {"name": "HSE06 supercell at one k-point, with the atoms relaxed from where r²SCAN left them after a search in PBEsol, and corrected for its size, with r²SCAN's changes of energy in a larger supercell of 96 atoms at four k-points", "program": "Our DFT code, after the semilocal runs in VASP 6.6.1, with our own scripts for the search, the relaxations and the size correction", "known_error": "As it's run here, against 18 measured levels of s and p elements on a site (13 in Si or Ge), this method was 0.08 eV off on average, or 9% of the gap (36% at worst), and mostly too high, where guessing mid-gap is 32% off. That passed our mark. The tests of the method as it's run here weren't blind: the calculation, and our rules for which values count, were refined after results on those cases had been seen, though nothing was fitted to them."}, "values": {"host_band_gap_eV": 1.85, "stable_charges": [2, 0], "further_charges_may_be_stable": true, "transition_levels": [{"charges": "+2/0", "above_valence_band_eV": 1.27, "below_conduction_band_eV": 0.58}]}}, "DD-RSH-CAM": {"method": {"name": "DD-RSH-CAM supercell at one k-point, with the atoms relaxed from where r²SCAN left them after a search in PBEsol, and corrected for its size, with r²SCAN's changes of energy in a larger supercell of 96 atoms at four k-points", "program": "Our DFT code, after the semilocal runs in VASP 6.6.1, with our own scripts for the search, the relaxations and the size correction", "known_error": "As it's run here, against 16 measured levels of s and p elements on a site (13 in Si or Ge), this method was 0.10 eV off on average, or 10% of the gap (42% at worst), and mostly too high, where guessing mid-gap is 31% off. That passed our mark. It gave no value for 2 more. The tests of the method as it's run here weren't blind: the calculation, and our rules for which values count, were refined after results on those cases had been seen, though nothing was fitted to them."}, "values": {"host_band_gap_eV": 2.01, "stable_charges": null, "transition_levels": [{"charges": "+2/0", "above_valence_band_eV": 1.27, "below_conduction_band_eV": 0.75}, {"charges": "0/-1", "above_valence_band_eV": null, "below_conduction_band_eV": null}]}}}, "agreement": "The functionals r²SCAN and HSE06 agree that this defect can turn positive (a donor level), but not on whether it can also turn negative (an acceptor level): in r²SCAN it is stable at a charge of +2, 0 and −1; in HSE06 at +2 and 0. A level counts here however deep it is, and needn't dope the crystal. Further charges may be stable in each. The defect has no settled list of charges in DD-RSH-CAM. The one level that can be compared is (+2/0): r²SCAN, HSE06 and DD-RSH-CAM put it 67%, 69% and 63% of the way up their gaps, and differ by 6% of the gap. Levels that aren't settled in DD-RSH-CAM are left out of this comparison, and may differ more. These results aren't independent: the hybrids start from r²SCAN's structures and spins, or from each other's, and try no other charge, and r²SCAN takes HSE06's band edges.", "formation_energy_from_the_elements_in_mid_gap": {"about": "The guest comes from its element at 0 K, and any atom that it replaces returns to its own, so no compound limits their chemical potentials. The Fermi level is in the middle of HSE06's gap, and each method has its own lowest charge there. The elements have r²SCAN's structures and magnetic orders in each method, but for weak moments and moves worth under 0.05 eV, and any change that r²SCAN found in a larger supercell is added in each. Unless it's noted otherwise, the r²SCAN and rev-vdW-DF2 values are VASP's, shifted by our DFT code's difference from it on single points in r²SCAN. The HSE06 value comes from the same code and supercells as its levels, with no dispersion forces. The rev-vdW-DF2 value comes from single points in VASP on r²SCAN's structures and spins, at each charge within 0.5 eV of the lowest in r²SCAN. HSE06's and rev-vdW-DF2's formation energies haven't been checked against measurements.", "r²SCAN": {"program": "VASP, shifted towards our DFT code", "charge": 2, "energy_eV": 0.83}, "HSE06": {"program": "our DFT code", "charge": 2, "energy_eV": 0.94, "by_charge_with_fermi_level_at_valence_band_top_eV": {"+2": -0.91, "0": 1.62}}, "rev-vdW-DF2": {"program": "VASP, shifted towards our DFT code", "charge": 2, "energy_eV": 0.67}, "agreement": {"on_the_sign": "they agree", "spread_eV": 0.27, "spread_as_percent_of_the_mean_size": 33}}, "explaining_quantities": {"about": "These are for the first supercell, and the charges that came out stable, except those whose energy is only an estimate. Each functional relaxes from the last one's structure, and stops once it's predicted to gain under 8 meV more (16 in r²SCAN, after its first step), so distances may be a few hundredths of an Å off its own minimum, or still the last one's. One k-point can split bonds that should be equal, by as much as 6% for a soft centre in a narrow gap, and so a splitting of that size doesn't show a real distortion. A guest's move off its site may be false too. Orbitals are Kohn–Sham ones at the supercell's one k-point, which misses the band edges, and count from that functional's own valence-band top with no correction for the cell's charge, so they aren't transition levels. The nearest atoms needn't all be bonded.", "host_band_edges_on_r²SCAN's_structure_with_the_mean_potentials_aligned": {"r²SCAN": {"valence_band_top_eV": 0.0, "conduction_band_bottom_eV": 1.45}, "HSE06": {"valence_band_top_eV": -0.2, "conduction_band_bottom_eV": 1.65}}, "host_static_permittivity_in_r²SCAN_principal_values": [11.8, 11.8, 11.8], "r²SCAN": {"moments_and_shares": "within VASP's atomic spheres", "nearest_atoms_of_the_replaced_atom_Å": {"Al": [2.46, 2.45], "Ga": [2.46, 2.46]}, "by_charge": {"+2": {"nearest_atoms_Å": {"Al": [2.44, 2.44], "Ga": [3.04, 3.08]}, "guest_off_its_site_Å": 0.24, "largest_move_of_a_host_atom_Å": 0.46, "the_cell's_moment_μB": 0, "highest_filled_orbital": {"eV": -0.32, "percent_on_the_guest": 1}, "lowest_empty_orbital": {"eV": 1.62, "percent_on_the_guest": 6}}, "0": {"nearest_atoms_Å": {"Al": [2.31, 2.32], "Ga": [3.07, 3.1]}, "guest_off_its_site_Å": 1.05, "largest_move_of_a_host_atom_Å": 0.66, "the_cell's_moment_μB": 0, "highest_filled_orbital": {"eV": -0.02, "percent_on_the_guest": 6}, "lowest_empty_orbital": {"eV": 1.8, "percent_on_the_guest": 1}}, "-1": {"nearest_atoms_Å": {"Al": [2.3, 2.31], "Ga": [3.02, 3.09]}, "guest_off_its_site_Å": 1.12, "largest_move_of_a_host_atom_Å": 0.69, "the_cell's_moment_μB": 1, "moment_on_the_guest_μB": 0.01, "highest_filled_orbital": {"eV": 1.59, "percent_on_the_guest": 1}, "lowest_empty_orbital": {"eV": 1.95, "percent_on_the_guest": 1}}}}, "HSE06": {"moments_and_shares": "Hirshfeld's and Voronoi's, in our DFT code", "nearest_atoms_of_the_replaced_atom_Å": {"Al": [2.46, 2.45], "Ga": [2.46, 2.46]}, "by_charge": {"+2": {"no_atom_moved_in_this_functional": true, "nearest_atoms_Å": {"Al": [2.44, 2.44], "Ga": [3.04, 3.08]}, "guest_off_its_site_Å": 0.24, "largest_move_of_a_host_atom_Å": 0.46, "the_cell's_moment_μB": 0, "highest_filled_orbital": {"eV": -0.36, "percent_on_the_guest": 0}, "lowest_empty_orbital": {"eV": 2.0, "percent_on_the_guest": 6}}, "0": {"nearest_atoms_Å": {"Al": [2.31, 2.32], "Ga": [3.08, 3.11]}, "guest_off_its_site_Å": 1.06, "largest_move_of_a_host_atom_Å": 0.67, "the_cell's_moment_μB": 0, "highest_filled_orbital": {"eV": -0.09, "percent_on_the_guest": 5}, "lowest_empty_orbital": {"eV": 2.2, "percent_on_the_guest": 3}}}}, "DD-RSH-CAM": {"moments_and_shares": "Hirshfeld's and Voronoi's, in our DFT code", "nearest_atoms_of_the_replaced_atom_Å": {"Al": [2.45, 2.45], "Ga": [2.46, 2.46]}, "by_charge": {"+2": {"is_settled": false, "nearest_atoms_Å": {"Al": [2.43, 2.43], "Ga": [3.04, 3.07]}, "guest_off_its_site_Å": 0.24, "largest_move_of_a_host_atom_Å": 0.45, "the_cell's_moment_μB": 0, "highest_filled_orbital": {"eV": -0.35, "percent_on_the_guest": 0}, "lowest_empty_orbital": {"eV": 2.06, "percent_on_the_guest": 6}}, "0": {"is_settled": false, "nearest_atoms_Å": {"Al": [2.3, 2.31], "Ga": [3.07, 3.1]}, "guest_off_its_site_Å": 1.05, "largest_move_of_a_host_atom_Å": 0.66, "the_cell's_moment_μB": 0, "highest_filled_orbital": {"eV": -0.04, "percent_on_the_guest": 5}, "lowest_empty_orbital": {"eV": 2.34, "percent_on_the_guest": 2}}, "-1": {"is_settled": false, "nearest_atoms_Å": {"Al": [2.29, 2.3], "Ga": [3.02, 3.09]}, "guest_off_its_site_Å": 1.13, "largest_move_of_a_host_atom_Å": 0.7, "the_cell's_moment_μB": 1, "moment_on_the_guest_μB": 0.03, "highest_filled_orbital": {"eV": 1.71, "percent_on_the_guest": 3}, "lowest_empty_orbital": {"eV": 2.36, "percent_on_the_guest": 2}}}}}, "structure": {"host": {"relaxed_in": "r²SCAN", "relaxed_by": "our DFT code", "cell": {"a": 4.014, "c": 5.669}, "sites": [["Ga", "1a", 0, 0, 0], ["Al", "1c", 0.5, 0.5, 0.5], ["As", "2g", 0, 0.5, 0.2507]], "starting_structure": "an ordered model of a disordered alloy, made by putting other elements into a structure from the Materials Project or the Crystallography Open Database and relaxing it with the learned potential PET-OMat"}, "defect_in_r²SCAN": {"supercell_vectors_Å": [[-4.014, -8.028, -5.669], [4.014, -8.028, 5.669], [-8.028, 4.014, 5.669]], "the_16_nearest_atoms_from_the_guest_by_charge_Å": {"+2": [["Al", 2.08, -0.01, 1.28], ["Al", -2.08, -0.01, 1.28], ["Ga", 0.01, 2.36, -1.92], ["Ga", 0.0, -2.4, -1.93], ["As", 1.99, 2.02, 2.59], ["As", -1.99, 2.01, 2.6], ["As", -1.99, -2.04, 2.58], ["As", 1.99, -2.04, 2.59], ["As", -3.95, -0.01, -0.27], ["As", 3.97, -0.02, -0.26], ["As", 0.0, 4.04, -0.21], ["As", -0.02, -4.08, -0.22], ["As", -2.05, 1.99, -3.12], ["As", 2.06, 1.99, -3.12], ["As", -2.05, -2.02, -3.12], ["As", 2.05, -2.02, -3.13]], "0": [["Al", -2.2, -0.02, 0.71], ["Al", 2.19, 0.0, 0.74], ["Ga", -0.01, 1.39, -2.74], ["Ga", -0.03, -1.44, -2.75], ["As", 2.04, 2.09, 1.91], ["As", -2.07, 2.06, 1.92], ["As", -2.06, -2.1, 1.91], ["As", 2.06, -2.11, 1.89], ["As", 0.04, 3.63, -1.13], ["Ga", 0.01, -2.04, 3.25], ["Ga", -0.01, 2.01, 3.28], ["As", -0.01, -3.69, -1.11], ["As", 3.92, 0.0, -0.99], ["As", -3.92, -0.04, -1.04], ["Al", -1.93, 3.93, 0.34], ["Al", 2.02, 3.92, 0.29]], "-1": [["Al", -2.2, -0.18, 0.65], ["Al", 2.2, -0.15, 0.7], ["Ga", 0.0, 1.17, -2.79], ["Ga", -0.03, -1.62, -2.63], ["As", -2.08, 1.89, 1.88], ["As", 2.07, 1.94, 1.86], ["As", -2.04, -2.26, 1.83], ["As", 2.05, -2.28, 1.81], ["As", 0.03, 3.46, -1.16], ["Ga", 0.01, 1.85, 3.21], ["Ga", 0.02, -2.2, 3.19], ["As", 3.91, -0.16, -1.05], ["As", -3.92, -0.2, -1.1], ["As", -0.02, -3.93, -1.19], ["Al", -1.93, 3.77, 0.29], ["Al", 2.0, 3.78, 0.26]]}}}, "notes": {"on all the methods": ["Charges from +2 to −4 were calculated, in a supercell of 48 atoms whose images lie 10.6 Å apart. There, at one mean-value k-point, away from Γ, VASP relaxed 91 defect structures with PBEsol, and then, with r²SCAN, the best at each charge that the defect held. A relaxation stops, often at its first step in the second functional, once it is predicted to gain under 4 meV more in the first or 8 meV in the second (16 after its first step), and that gain is counted. One that runs out of steps may have up to 50 meV left. The size correction (after Kumagai and Oba) uses a static permittivity of 11.8. Of the structures in PBEsol, 44 began from random distortions, at charges of +2, +1, 0, −1 and −2. Where PBEsol left other forms near the best there, the lowest few were relaxed in r²SCAN too. Last, nine in PBEsol began from the best structure of a nearby charge. That stage, with its finds carried to nearby charges, lowered the first supercell's own state by 0.16 eV at −1.", "At a charge of −4 at least one starting structure didn't settle, or moved atoms too far out for this cell, and is left out.", "Only the nearest neighbours are listed, so longer bonds may be left out.", "Every value leaves out spin–orbit coupling, which in r²SCAN narrows the host's gap by 0.10 eV (7%).", "The host was relaxed with its symmetry kept. On a coarser k-mesh that both codes took, VASP's gap with the supercell's PAW files differs from our DFT code's in HSE06 by −0.003 eV (−0.2%), and in DD-RSH-CAM by −0.003 eV (−0.2%).", "DD-RSH-CAM's share of exact exchange comes from the electronic permittivity in r²SCAN, and wasn't made self-consistent. Fitted to the screening in the random-phase approximation on r²SCAN's bands, its inverse range is 1.20 Å⁻¹.", "The search can still miss a lower structure. In 91 settled defects of a random sample, twelve further random starting structures at each charge that they held lowered the least energy at some Fermi level by over 0.1 eV in 11, in r²SCAN's first supercell. The median of those falls was 0.4 eV (17% of the gap), and the largest 1.9 eV. Counting unstable charges too, 27 of 424 states fell by over 0.1 eV. This record's values include no such further random structures.", "At a charge of −1, the stage with random starts replaced the search's earlier state, for a gain of under 0.5 eV. That earlier state didn't go on to any larger supercell or hybrid, where it could be the lower. ", "To scale any error here, 0.1 eV is 5.4% of this crystal's gap in HSE06. The tests and other runs of ours that the methods' notes cite mostly used earlier builds of the programs."], "on r²SCAN": ["Aligned by the mean electrostatic potential, HSE06's valence-band top lies 0.20 eV below r²SCAN's, and its conduction-band bottom 0.19 eV above r²SCAN's, whose gap is 1.45 eV with the supercell's settings. Unless it is said below, a deep level stays put while those edges move, so its depth changes by that edge's shift.", "With r²SCAN, VASP also relaxed the states that are stable or nearly so in a larger supercell, of 96 atoms whose images lie 13.9 Å apart, and corrected them likewise. That changed their energies by +0.06 eV at +2, +0.09 eV at +1, +0.04 eV at +1 with the electron trapped, +0.18 eV at 0, +0.01 eV at −1 and +0.03 eV at −2. In that cell they and the perfect crystal were last relaxed with four k-points in place of one, which by itself changed their energies by up to 0.09 eV, except that a state with a trapped or a widely spread carrier kept one, and takes that change from a state without it. The results include those changes, while the structures and the relaxation that follows a capture are the first cell's. Any other charge takes the change of the nearest one that was repeated without a trapped carrier. Counting from the valence-band top, the first cell alone gave (+2/0) at 1.17 eV. A still larger cell might move (0/−1) by up to as much again, either way.", "The level (+2/0) takes more than one electron at once, but there the charge +1 lies 0.03 eV higher with its electron self-trapped (and its self-interaction taken out), so near that a negative U isn't shown.", "At a charge of +2, it has 2 Al at 2.44 Å, where As had 2 Al at 2.45 Å and 2 Ga at 2.46 Å (of which 2 Ga are now 3.04 to 3.08 Å away). At a charge of 0, it has 2 Al at 2.31 Å, where As had 2 Al at 2.45 Å and 2 Ga at 2.46 Å (of which 2 Ga are now 3.07 to 3.10 Å away), and lies 1.0 Å off the site. At a charge of −1, with one unpaired electron and 50% of the atoms' spin on two Ga, it has 2 Al at 2.31 Å, where As had 2 Al at 2.45 Å and 2 Ga at 2.46 Å (of which 2 Ga are now 3.02 to 3.09 Å away), and lies 1.1 Å off the site.", "At a charge of −2 it or the atoms near it can rearrange, but the best such structure that was found misses being stable by 0.19 eV where it comes nearest: it has 2 Al at 2.23 to 2.55 Å, where As had 2 Al at 2.45 Å and 2 Ga at 2.46 Å (of which 2 Ga are now 3.12 to 3.59 Å away), and lies 1.0 Å off the site, and one Ga atom has moved 1.5 Å away from the defect's site.", "These energies put the crystal 4 meV per atom above its competing phases of other formulas, which is within the functional's error, so it is taken as level with them, which narrows the chemical potentials' range or fixes them.", "The following capture's numbers are only for information, and aren't settled, since one of its two states is never stable. At a charge of +1 the defect can capture a hole from the valence-band top, which frees 1.27 eV. The atoms then move, by 4.2 amu^½ Å in mass-weighted distance, and give 0.49 eV to phonons, so the emission peaks at 0.77 eV. Of that relaxation, 0.05 eV is the correction for the cell's size, mostly for the ions' polarisation beyond it. The motion and its forces are only those within the cell. By the forces that set off that motion, the phonons' mean energy is 21 meV, and so the Huang–Rhys factor is 23. That makes the band 0.24 eV wide at half its height in the cold, and 0.39 eV at 300 K. The two states' parabolas cross 0.30 eV up, which is the classical barrier to capture without light. Any error in HSE06's gap passes into these energies. This capture is at the level (+2/+1), 1.27 eV above the valence-band top and 0.58 eV below the conduction-band bottom. That isn't among the levels above, since the state at a charge of +1 misses being stable by 0.03 eV where it comes nearest. In that state the electron traps itself. 42% of its orbital is on one Ga, with 23% in all on three As and 7% on one Cl nearby. The Ga's 3 bonds to As, of 2.40 Å, lengthen by 0.06 Å. The Ga moves 0.39 Å relative to those neighbours.", "With the Fermi level at the valence-band top, the formation energy is 1.61 eV at a charge of +1, 9.51 eV at −3 and 12.29 eV at −4. By these runs those charges are never stable, and in a larger cell the defect may not keep −3 and −4.", "Cl₂ is taken as no richer than at 1000 K and 1 bar, and all else is at 0 K.", "The level (0/−1) lies inside r²SCAN's own conduction band, and would leave the gap if it moved with that edge to HSE06's. The level (0/−1) lies so near the conduction-band bottom that the charge −1 may not be stable.", "The chemical potentials rest on energies at 0 K in r²SCAN, by our DFT code, of the elements, the host and any competing phases, each relaxed within its symmetry and searched for lower magnetic states in small cells. Those phases were picked from lists of known and predicted crystals by earlier calculations and learned potentials' estimates, so one may have been missed. Unmeasured cells that seem to be only the host with a little of the guest weren't counted."], "on HSE06": ["Our DFT code then relaxed the perfect cell and eight of the defect's structures in HSE06, on the same lattice. The perfect cell's atoms hardly moved. The valence-band top and the gap of 1.85 eV are HSE06's by our DFT code for the crystal's own cell, whose atoms were relaxed likewise, but on a k-mesh and with its symmetry kept. That hardly changed the gap.", "At each structure's end our DFT code searched for a lower electronic state, with the net spin free. The atoms were held in that search, so it can miss a state that is lower only once they have moved. For the states that count it found none more than 0.03 eV lower.", "With r²SCAN, VASP also relaxed the states that are stable or nearly so in a larger supercell, of 96 atoms whose images lie 13.9 Å apart, and corrected them likewise. That changed their energies by +0.06 eV at +2, +0.04 eV at +1, +0.18 eV at 0, +0.01 eV at −1 and +0.03 eV at −2. In that cell they and the perfect crystal were last relaxed with four k-points in place of one, which by itself changed their energies by up to 0.09 eV, except that a state with a trapped or a widely spread carrier kept one, and takes that change from a state without it. HSE06 wasn't run in that cell, and its energies at those charges are given the same changes. A still larger cell might move a level by up to as much again, either way. Any other charge takes the change of the nearest one that was repeated without a trapped carrier. Where its own electron is spread and not trapped, that state takes the change of the one without it.", "As the Fermi level rises through the gap, the defect's charge goes from +2 to 0. (+2/0) lies 1.27 eV above the valence-band top and 0.58 eV below the conduction-band bottom. It takes more than one electron at once, but there the charge +1 lies 0.06 eV higher, so near that a negative U isn't shown. No negative state was found to be stable in the gap (though the crossing (0/−1) lies only 0.07 eV inside the conduction band).", "Counting from the valence-band top, the study from r²SCAN's energies, in the same gap, has (+2/0) at 1.24 eV; (0/−1) at 1.83 eV.", "At a charge of +2, it has 2 Al at 2.44 Å, where As had 2 Al at 2.45 Å and 2 Ga at 2.46 Å (of which 2 Ga are now 3.04 to 3.08 Å away). At a charge of 0, it has 2 Al at 2.31 Å, where As had 2 Al at 2.45 Å and 2 Ga at 2.46 Å (of which 2 Ga are now 3.08 to 3.11 Å away), and lies 1.1 Å off the site.", "At a charge of −2 it can rearrange, but the best such structure that was found misses being stable by 0.26 eV where it comes nearest: it has 2 Al at 2.23 to 2.55 Å, where As had 2 Al at 2.45 Å and 2 Ga at 2.46 Å (of which 2 Ga are now 3.11 to 3.58 Å away), and lies 1.0 Å off the site, and one Ga atom has moved 1.4 Å away from the defect's site.", "The defect's own relaxation in HSE06 gained 0.00 eV at +2, 0.00 eV at +1, 0.01 eV at 0, 0.01 eV at −1, 0.01 eV at −2, 0.01 eV at −3 and 0.02 eV at −4.", "The following capture's numbers are only for information, and aren't settled, since one of its two states isn't counted as stable. At a charge of 0 the defect can capture a hole from the valence-band top, which frees 1.21 eV. The atoms then move, by 12.3 amu^½ Å in mass-weighted distance, and give 1.21 eV to phonons, which is more than that, so it gives off no light. Of that relaxation, 0.03 eV is the correction for the cell's size, mostly for the ions' polarisation beyond it. The motion and its forces are only those within the cell. By the forces that set off that motion, the phonons' mean energy is 12 meV, and so the Huang–Rhys factor is 100. The two states' parabolas cross 0.00 eV up, which is the classical barrier to capture without light. Any error in HSE06's gap passes into these energies. This capture is at the level (+1/0), 1.21 eV above the valence-band top and 0.64 eV below the conduction-band bottom. That isn't among the levels above, since the state at a charge of +1 misses being stable by 0.06 eV where it comes nearest. In that state, with one unpaired electron and 37% of the atoms' spin on one Ga, it has 2 Al at 2.38 Å, where As had 2 Al at 2.45 Å and 2 Ga at 2.46 Å (of which 2 Ga are now 3.00 to 3.11 Å away), and lies 0.6 Å off the site."], "on DD-RSH-CAM": ["Our DFT code then relaxed the perfect cell and eight of the defect's structures in DD-RSH-CAM, on the same lattice. The perfect cell's atoms moved by up to 0.01 Å, which gained 0.01 eV, and the defect's structures were given the same moves beforehand. The valence-band top and the gap of 2.01 eV are DD-RSH-CAM's by our DFT code for the crystal's own cell, whose atoms were relaxed likewise, but on a k-mesh and with its symmetry kept. That narrowed the gap by 0.01 eV. DD-RSH-CAM's share of exact exchange falls from 100% at short range to 10% at long range, which is the inverse of the crystal's electronic permittivity, and is half way between at 0.4 Å.", "A carrier is widely spread in the hybrid. Such an electron's level is less sure. The levels beside a charge of −1 aren't settled.", "At each structure's end our DFT code searched for a lower electronic state, with the net spin free. The atoms were held in that search, so it can miss a state that is lower only once they have moved. For the states that count it found none more than 0.03 eV lower.", "With r²SCAN, VASP also relaxed the states that are stable or nearly so in a larger supercell, of 96 atoms whose images lie 13.9 Å apart, and corrected them likewise. That changed their energies by +0.06 eV at +2, +0.04 eV at +1, +0.18 eV at 0, +0.01 eV at −1 and +0.03 eV at −2. In that cell they and the perfect crystal were last relaxed with four k-points in place of one, which by itself changed their energies by up to 0.09 eV, except that a state with a trapped or a widely spread carrier kept one, and takes that change from a state without it. DD-RSH-CAM wasn't run in that cell, and its energies at those charges are given the same changes. A still larger cell might move a level by up to as much again, either way. Any other charge takes the change of the nearest one that was repeated without a trapped carrier. Where its own electron is spread and not trapped, that state takes the change of the one without it.", "As the Fermi level rises through the gap, the defect's charge seems to go from +2 to 0, then −1. (+2/0) lies 1.27 eV above the valence-band top and 0.75 eV below the conduction-band bottom. It takes more than one electron at once, but there the charge +1 lies 0.10 eV higher, so near that a negative U isn't shown. (0/−1) isn't settled, and came out 2.00 eV above the valence-band top and 0.02 eV below the conduction-band bottom.", "Counting from the valence-band top, the study from r²SCAN's energies, in HSE06's gap of 1.8 eV, has (+2/0) at 1.24 eV; (0/−1) at 1.83 eV. That puts (+2/0) 0.61 eV and (0/−1) 0.01 eV below HSE06's conduction-band bottom.", "At a charge of +2, it has 2 Al at 2.43 Å, where As had 2 Al at 2.45 Å and 2 Ga at 2.46 Å (of which 2 Ga are now 3.04 to 3.07 Å away). At a charge of 0, it has 2 Al at 2.31 Å, where As had 2 Al at 2.45 Å and 2 Ga at 2.46 Å (of which 2 Ga are now 3.07 to 3.10 Å away), and lies 1.0 Å off the site. At a charge of −1, with one unpaired electron and 38% of the atoms' spin on two Ga and one As, it has 2 Al at 2.30 Å, where As had 2 Al at 2.45 Å and 2 Ga at 2.46 Å (of which 2 Ga are now 3.02 to 3.09 Å away), and lies 1.1 Å off the site, and 2 Ga atoms have moved 0.6 to 0.7 Å off their sites.", "At a charge of −2 it can rearrange, but the best such structure that was found misses being stable by 0.09 eV where it comes nearest: it has 2 Al at 2.22 to 2.56 Å, where As had 2 Al at 2.45 Å and 2 Ga at 2.46 Å (of which 2 Ga are now 3.10 to 3.55 Å away), and lies 1.0 Å off the site, and one Ga atom has moved 1.4 Å away from the defect's site.", "The defect's own relaxation in DD-RSH-CAM gained 0.01 eV at +2, 0.01 eV at +1, 0.02 eV at 0, 0.02 eV at −1, 0.02 eV at −2, 0.03 eV at −3 and 0.03 eV at −4. At a charge of −1 a carrier has a wide orbital, which in so small a cell gains up to 0.19 eV too much by exchange with itself, so it may be bound that much less.", "The following capture's numbers are only for information, and aren't settled, since one of its two states isn't counted as stable. At a charge of 0 the defect can capture a hole from the valence-band top, which frees 1.17 eV. The atoms then move, by 12.0 amu^½ Å in mass-weighted distance, and give 1.07 eV to phonons, so the emission peaks at 0.10 eV. Of that relaxation, 0.03 eV is the correction for the cell's size, mostly for the ions' polarisation beyond it. The motion and its forces are only those within the cell. By the forces that set off that motion, the phonons' mean energy is 12 meV, and so the Huang–Rhys factor is 88. That makes the band 0.27 eV wide at half its height in the cold, and 0.56 eV at 300 K. The two states' parabolas cross 0.00 eV up, which is the classical barrier to capture without light. Any error in DD-RSH-CAM's gap passes into these energies. This capture is at the level (+1/0), 1.17 eV above the valence-band top and 0.85 eV below the conduction-band bottom. That isn't among the levels above, since the state at a charge of +1 misses being stable by 0.10 eV where it comes nearest. In that state, with one unpaired electron and 36% of the atoms' spin on one Ga, it has 2 Al at 2.37 Å, where As had 2 Al at 2.45 Å and 2 Ga at 2.46 Å (of which 2 Ga are now 2.98 to 3.08 Å away), and lies 0.5 Å off the site."]}, "run_times": ["HSE06 single point, with a search for lower states, in our DFT code, 2 runs (48 atoms): 212 to 251 s each on 8 vCPUs (AMD EPYC, Intel Xeon).", "HSE06 relaxation, with a search for lower states, in our DFT code, 9 runs (48 atoms): 192 to 473 s each on 8 vCPUs (AMD EPYC, Intel Xeon).", "HSE06 band edges of the host in our DFT code, 2 runs (4 atoms): 8 to 16 s each on 16 vCPUs (Intel Xeon).", "HSE06 relaxation of the host's own cell in our DFT code (4 atoms): 9 s on 8 vCPUs (AMD EPYC).", "DD-RSH-CAM single point, with a search for lower states, in our DFT code, 2 runs (48 atoms): 738 to 809 s each on 8 vCPUs (Intel Xeon).", "DD-RSH-CAM relaxation, with a search for lower states, in our DFT code, 9 runs (48 atoms): 225 to 1,172 s each on 8 vCPUs (AMD EPYC, Intel Xeon).", "DD-RSH-CAM band edges of the host in our DFT code, 2 runs (4 atoms): 8 to 19 s each on 16 vCPUs (AMD EPYC, Intel Xeon).", "DD-RSH-CAM relaxation of the host's own cell in our DFT code (4 atoms): 11 s on 8 vCPUs (AMD EPYC).", "HSE06 single point of a reference in our DFT code, 2 runs (2 atoms): 5 to 54 s each on 8 vCPUs (AMD EPYC).", "r²SCAN single point, with a search for lower states, in our DFT code, 4 runs (48 atoms): 27 to 290 s each on 8 vCPUs (AMD EPYC, Intel Xeon).", "r²SCAN single point of a reference in our DFT code, 2 runs (2 atoms): 3 to 5 s each on 8 vCPUs (AMD EPYC).", "G₀W₀ of the host in our DFT code (4 atoms): 7 s on 16 vCPUs (AMD EPYC).", "G₀W₀ of a doped supercell in our DFT code, 2 runs (48 atoms): 46 to 52 s each on 16 vCPUs (AMD EPYC)."]}